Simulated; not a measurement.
{"formula": "Ni5Pt6Al", "space_group": "C2/m", "property": "orbital make-up of the electronic states", "method": {"name": "r²SCAN, with Löwdin's projections of the states", "program": "our DFT code", "known_error": "In our tests on 61 crystals, our DFT code and VASP agreed within 0.05 eV on a centre and 1 point on a share nine times in ten, but another choice of orbitals often changes a share by 10 to 60% of itself, and typically moves a centre by 0.1 eV, or by 0.3 for an early metal's d and 0.7 for a metal's p."}, "notes": ["Our DFT code projects the states on free atoms' orbitals, made orthogonal by Löwdin's method, and our own script averages over energy, so counts and shares are approximate.", "A shell's centre is the mean energy of the middle 80% of its filled states, over all its element's atoms, and its marks are the means around their 10% and 90% points. Its count includes its share of the bonds, so a formally empty shell has one too.", "Energies are from the Fermi level, and states are counted down to −12 eV, or −17 for Al 3p. A shell may have gaps between its marks, so its centre is a mean and needn't be a level. Weight in a distant band can pull a mark far out, and the centre too.", "Densities of states are of both spins, and are converged to about 5%, except beside narrow peaks and in dips. Those at the Fermi level are averaged over about 0.1 eV, so beside a steep edge they take in its tail.", "The rest of the states lies in shells that aren't named, such as most elements' outer s, or in no orbital, as between the atoms. Most metals' empty p shells aren't projected on, so their neighbours' counts and shares take in part of that weight.", "These states are calculated without spin–orbit coupling, which would split Pt 5d.", "The remaining notes are on the crystal's structure and ground state.", "r²SCAN can give a metal moments that are too large, or that the real one lacks, and can choose the wrong order."], "values": {"filled_shells": {"Ni 3d": {"electrons_per_atom": 8.7, "centre_eV": -2.04, "lower_mark_eV": -4.4, "upper_mark_eV": -0.6}, "Pt 5d": {"electrons_per_atom": 9.0, "centre_eV": -3.76, "lower_mark_eV": -6.0, "upper_mark_eV": -1.1}, "Al 3p": {"electrons_per_atom": 2.4, "centre_eV": -4.87, "lower_mark_eV": -7.7, "upper_mark_eV": -1.4}}, "states_at_the_fermi_level_per_eV_per_atom": 0.74, "mean_states_per_eV_per_atom_in_ranges_from_the_fermi_level": {"−1.5 to 0 eV": 1.46, "−0.3 to 0 eV": 0.85, "0 to 0.3 eV": 0.83, "0 to 1.5 eV": 0.53}, "shares_at_the_fermi_level_percent": {"Ni 3d": 59, "Pt 5d": 28, "Al 3p": 2, "the rest": 11}, "states_at_the_fermi_level_per_eV_per_atom_of_its_element": {"Ni 3d": 1.05, "Pt 5d": 0.42, "Al 3p": 0.17}}, "structure": {"cell": {"a": 13.027, "b": 5.47, "c": 4.488, "beta": 94.59}, "sites": [["Ni", "2a", 0, 0, 0], ["Ni", "4i", 0.167, 0, 0.6637], ["Ni", "4i", 0.3329, 0, 0.3385], ["Pt", "4h", 0, 0.2499, 0.5], ["Pt", "8j", 0.1661, 0.2492, 0.1626], ["Al", "2b", 0, 0.5, 0]], "relaxed_in": "r²SCAN", "starting_structure": "a calculated one from the Alexandria database"}, "ground_state": {"method": "r²SCAN", "program": "our DFT code", "energy_above_hull_meV_per_atom": 5, "magnetic_order": "ferromagnetic"}, "notes_on_the_results": {"notes": ["Within 1.5 eV of the Fermi level the density of states, per eV and atom and averaged over about 0.1 eV, is highest (2.10) at −1.25 eV. Within 1.5 eV of the Fermi level it is lowest (0.24) at +1.30 eV."]}, "run_times": {"this_property": ["Our DFT code, r²SCAN single point with density of states (12 atoms, 392 k-points, 2,535-point k-mesh for the density of states, spin-polarised): 2.8 min on 16 vCPUs (AMD EPYC)."]}}